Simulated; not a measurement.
{"formula": "LuNiSb", "space_group": "F-43m", "property": "Pockels effect", "method": {"name": "r²SCAN perturbation theory for χ⁽²⁾, the Raman tensors, the Born charges and the vibrations at Γ, in a clamped cell at 0 K and at low optical frequency", "program": "The DFT code, with our own scripts for combining those by Veithen, Gonze and Ghosez's formula", "known_error": "In our tests on three crystals whose gaps in r²SCAN are under 1.5 eV, CdSe's r was 0.9 times the measured one, GaAs's 1.4 times, and CuCl's had the wrong sign."}, "notes": ["r is in Voigt's notation, with x, y and z along a, b and c. Symmetry gives the entries that aren't listed, and all change sign in the inverted crystal.", "Each largest value is over all polarisations of the light and directions of the field. The field's sense, which isn't given, is the one that makes r positive, and its parts' signs follow that.", "A field E changes the refractive index n by −n³rE/2.", "A direction in square brackets is a lattice vector's.", "The values leave out spin–orbit coupling."], "caution": "The crystal's structure or ground state is in some doubt; see the notes after the results.", "values": {"largest_r_pm_per_V": 2.77, "largest_n3r_pm_per_V": 190, "largest_n3r_over_the_permittivity_along_the_field_pm_per_V": 9.66, "of_the_largest_r": {"light_polarised": "along [111]", "field": "along [111]", "electrons_part_pm_per_V": 3.56, "ions_part_pm_per_V": -0.79, "clamped_permittivity_along_the_field": 19.7, "vibrations_that_give_most": [{"frequency_cm-1": 189, "part_pm_per_V": -0.92, "kinetic_energy": "83% on Ni and 11% on Sb"}, {"frequency_cm-1": 160, "part_pm_per_V": 0.13, "kinetic_energy": "55% on Sb and 45% on Lu"}]}, "r_pm_per_V": {"r41": 2.4}, "electrons_parts_pm_per_V": {"r41": 3.08}, "ions_parts_pm_per_V": {"r41": -0.69}, "refractive_index": 4.094}, "structure": {"cell": {"a": 6.225}, "sites": [["Lu", "4a", 0, 0, 0], ["Ni", "4c", 0.25, 0.25, 0.25], ["Sb", "4b", 0.5, 0.5, 0.5]], "relaxed_in": "r²SCAN", "starting_structure": "a measured one from the Crystallography Open Database"}, "ground_state": {"method": "r²SCAN", "program": "dft", "energy_above_hull_meV_per_atom": 0, "magnetic_order": "none"}, "notes_on_the_results": {"notes": ["The electrons' response keeps r²SCAN's own gap, which is about 0.3 eV on its k-mesh, though a mesh can miss the band edges. The cell is clamped, as above its acoustic resonances, so the part that a piezoelectric strain adds is left out.", "The product n³r is largest for about the same light and field as r.", "The ratio of n³r to the clamped permittivity along the field is largest for about the same light and field as r.", "The remaining notes are on the crystal's structure and ground state.", "Without spin–orbit coupling, a narrow gap in r²SCAN of a compound of Sb, Te, Hg or Tl can be too wide as well as too narrow."]}, "run_times": {"this_property": ["r²SCAN DFPT Raman tensors and χ⁽²⁾ with their ground state (3 atoms, 5×5×5 k-mesh, 10×10×10 k-mesh for the density and further k-points of its own for the field's response): 75 s on 16 vCPUs (AMD EPYC).", "r²SCAN DFPT Γ-point phonons, permittivity and Born charges with their ground state (3 atoms, 7×7×7 k-mesh, further k-points of its own for the field's response): 19 s on 4 vCPUs (Intel Xeon 6975P-C).", "Together these used 21 vCPU-minutes."]}}